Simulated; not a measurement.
{"formula": "CaY2GeC", "space_group": "P4/mmm", "property": "plasma frequency and Fermi velocity", "method": {"name": "r²SCAN", "program": "The DFT code and BoltzTraP2 26.3.1", "known_error": "In our tests on 28 metals, its plasma frequencies missed the measured ones by 13% in the median and were mostly too high, most of all in the magnets Fe and FeSn, at 1.7 and 2.6 times the measured."}, "notes": ["BoltzTraP2 interpolated the bands from 1100 irreducible k-points. The sums over the Fermi surface are at 300 K, without spin–orbit coupling. The plasma frequency is Drude's, unscreened. All electrons are taken to have one mean free path λ, which isn't calculated. Correlations that make electrons heavier are left out."], "structure": {"cell": {"a": 4.836, "c": 4.834}, "sites": [["Ca", "1a", 0, 0, 0], ["Y", "2e", 0, 0.5, 0.5], ["Ge", "1c", 0.5, 0.5, 0], ["C", "1b", 0, 0, 0.5]], "relaxed_in": "r²SCAN", "starting_structure": "a calculated one from the Alexandria database"}, "values": {"plasma_frequency_eV": 1.53, "rms_fermi_velocity_1e5_m_per_s": 5.32, "resistivity_times_mean_free_path_1e-16_ohm_m2": 113, "lowest_plasma_frequency_eV": 1.48, "highest_plasma_frequency_eV": 1.65, "resistivity_times_mean_free_path_along_best_axis_1e-16_ohm_m2": 102, "resistivity_times_mean_free_path_along_worst_axis_1e-16_ohm_m2": 120}, "ground_state": {"method": "r²SCAN", "program": "dft", "energy_above_hull_meV_per_atom": 86, "magnetic_order": "none"}, "notes_on_the_results": {"notes": ["The plasma frequency is 1.48 eV in the ab plane and 1.65 along c, with a root mean square of 1.53. On their own k-mesh, these sums have 0.072 states per eV and atom at the Fermi level.", "The resistivity times λ is 120 × 10⁻¹⁶ Ω m² in the ab plane and 102 along c, with a harmonic mean of 113."]}, "run_times": {"this_property": ["r²SCAN single point with band energies, 5 runs (5 atoms, 392 k-points): from 9 s (bands at 75 k-points) to 12 s (bands at 320 k-points) on 4 vCPUs (AMD EPYC), summing to 53 s.", "r²SCAN single point with band energies, 2 runs (5 atoms, 392 k-points): 6 s (bands at 448 k-points) and 11 s (bands at 1,100 k-points) on 16 vCPUs (AMD EPYC).", "BoltzTraP2, band interpolation and Boltzmann transport, 4 runs (5 atoms, 5 bands): from 2 s (75 irreducible k-points) to 8 s (1,100 irreducible k-points) on 4 vCPUs (Intel Xeon), summing to 16 s.", "Together these used 9.1 vCPU-minutes."]}}